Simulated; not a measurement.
{"formula": "CuFeAlO4", "space_group": "P4_122", "property": "phonon spectrum", "method": {"name": "harmonic phonons by finite displacements in r²SCAN+U", "program": "The DFT code for the forces and phonopy 4.13 for the interpolation, with our own scripts for the force constants and sums", "known_error": "In our tests on crystals that r²SCAN makes magnetic metals, the highest optical frequency at Γ, without any longitudinal shift, was typically 4% from the measured one and at worst 19% (12 crystals), but it gave a stable ferromagnet (hcp Co) a large imaginary mode in two programs."}, "notes": ["The force constants are from frozen waves at 6 distinct wavevectors, on a superlattice that is at least 11 Å across.", "The electrons are smeared by 0.15 eV, which weakens any anomaly that comes from the Fermi surface.", "The sums over the modes are given whether or not the crystal survives to each temperature, and leave out anharmonicity, thermal expansion, the electrons' part and the spins' part.", "The forces are those of its calculated ferrimagnetic order at 0 K.", "The k-points can move a metal's low modes far: in our tests a denser mesh raised one by half in one metal, and made a large imaginary one real in another.", "An instability that the Fermi surface causes between the calculated wavevectors could be missed, as could a weak one to a uniform strain.", "The Debye temperature is that of a Debye spectrum with the same mean frequency, and can lie far from the usual one, which rests on the sound waves.", "The dispersion's lines are in the reciprocal axes of the conventional cell, and run from Γ up to the wave that doubles the primitive cell. A point with * is interpolated, which is least sure for the lowest branches, and can make a real mode imaginary.", "The remaining notes are on the crystal's structure and ground state.", "r²SCAN binds monovalent Cu in oxides too weakly against divalent Cu and the metal, by about 0.1 eV for each Cu atom in our test against measurement. So it makes Cu₂O unstable against CuO and Cu, though the real one is stable.", "r²SCAN+U can choose the wrong magnetic order, or give one to a crystal that really has none."], "caution": "Some of these results are doubtful; see the notes after them.", "values": {"has_imaginary_modes": false, "highest_frequency_cm-1": 694, "optical_frequencies_at_gamma_cm-1": [57, 92, 92, 94, 126, 140, 144, 147, 158, 158, 166, 169, 176, 188, 188, 204, 204, 239, 239, 251, 262, 278, 278, 282, 292, 322, 323, 330, 335, 335, 349, 356, 356, 366, 366, 368, 385, 389, 390, 410, 410, 410, 410, 416, 420, 422, 422, 428, 431, 432, 432, 459, 459, 461, 465, 483, 483, 485, 485, 494, 494, 511, 511, 518, 537, 553, 553, 554, 557, 567, 576, 578, 594, 594, 620, 620, 624, 666, 666, 678, 694], "frequencies_at_zone_boundary_cm-1": {"M": [53, 60, 60, 62, 135, 135, 139, 140, 150, 155, 155, 161, 179, 179, 179, 184, 196, 232, 232, 233, 249, 249, 253, 270, 286, 301, 305, 305, 310, 310, 314, 323, 356, 356, 358, 358, 367, 377, 379, 379, 397, 398, 403, 403, 416, 416, 423, 429, 430, 454, 454, 461, 463, 474, 478, 478, 482, 498, 498, 513, 515, 519, 519, 520, 528, 528, 537, 542, 550, 550, 556, 556, 559, 581, 581, 587, 596, 605, 606, 606, 668, 668, 668, 677], "A": [54, 54, 76, 76, 139, 139, 141, 141, 159, 159, 171, 171, 176, 176, 180, 180, 203, 203, 232, 232, 239, 239, 253, 253, 285, 285, 310, 310, 314, 314, 347, 347, 362, 362, 367, 367, 374, 374, 386, 386, 391, 391, 392, 392, 407, 407, 412, 412, 451, 451, 463, 463, 470, 470, 472, 472, 494, 494, 497, 497, 504, 504, 508, 508, 533, 533, 548, 548, 551, 551, 563, 563, 565, 565, 578, 578, 607, 607, 622, 622, 667, 667, 673, 673], "R": [55, 55, 82, 82, 111, 111, 124, 124, 134, 134, 157, 157, 170, 170, 182, 182, 186, 186, 223, 223, 235, 235, 275, 275, 285, 285, 291, 291, 316, 316, 341, 341, 350, 350, 372, 372, 378, 378, 386, 386, 396, 396, 398, 398, 404, 404, 407, 407, 435, 435, 446, 446, 454, 454, 460, 460, 471, 471, 481, 481, 493, 493, 508, 508, 527, 527, 532, 532, 558, 558, 566, 566, 572, 572, 576, 576, 624, 624, 630, 630, 666, 666, 678, 678], "X": [67, 73, 79, 80, 105, 108, 136, 138, 147, 152, 163, 166, 167, 173, 180, 181, 184, 193, 197, 202, 221, 229, 237, 244, 281, 286, 307, 315, 318, 333, 335, 355, 355, 358, 361, 363, 376, 380, 380, 389, 391, 393, 399, 401, 407, 408, 409, 420, 424, 429, 434, 438, 441, 448, 464, 469, 472, 482, 489, 498, 500, 505, 506, 520, 520, 523, 524, 538, 543, 544, 567, 568, 569, 572, 594, 600, 608, 610, 612, 622, 661, 672, 676, 680], "Z": [74, 74, 82, 82, 87, 87, 98, 98, 153, 153, 156, 156, 166, 166, 176, 176, 190, 190, 195, 195, 219, 219, 225, 225, 285, 285, 303, 303, 340, 340, 343, 343, 353, 353, 361, 361, 368, 368, 379, 379, 386, 386, 397, 397, 406, 406, 411, 411, 427, 427, 444, 444, 450, 450, 459, 459, 462, 462, 469, 469, 483, 483, 493, 493, 526, 526, 533, 533, 540, 540, 548, 548, 580, 580, 584, 584, 598, 598, 638, 638, 666, 666, 685, 685]}, "dispersion_cm-1": {"(ζ, 0, 0)": {"ζ = 0": [0, 0, 0, 57, 92, 92, 94, 126, 140, 144, 147, 158, 158, 166, 169, 176, 188, 188, 204, 204, 239, 239, 251, 262, 278, 278, 282, 292, 322, 323, 330, 335, 335, 349, 356, 356, 366, 366, 368, 385, 389, 390, 410, 410, 410, 410, 416, 420, 422, 422, 428, 431, 432, 432, 459, 459, 461, 465, 483, 483, 485, 485, 494, 494, 511, 511, 518, 537, 553, 553, 554, 557, 567, 576, 578, 594, 594, 620, 620, 624, 666, 666, 678, 694], "ζ = 1/4*": [47, 55, 81, 84, 87, 87, 118, 131, 138, 147, 148, 166, 168, 169, 171, 177, 187, 188, 202, 219, 221, 230, 238, 250, 281, 285, 296, 302, 324, 328, 333, 345, 348, 350, 363, 364, 373, 373, 378, 384, 390, 394, 397, 406, 408, 415, 418, 423, 424, 426, 431, 436, 438, 442, 463, 465, 468, 470, 471, 488, 489, 495, 504, 512, 516, 519, 521, 530, 535, 552, 554, 563, 568, 577, 582, 599, 601, 610, 621, 627, 664, 672, 675, 691], "ζ = 1/2": [67, 73, 79, 80, 105, 108, 136, 138, 147, 152, 163, 166, 167, 173, 180, 181, 184, 193, 197, 202, 221, 229, 237, 244, 281, 286, 307, 315, 318, 333, 335, 355, 355, 358, 361, 363, 376, 380, 380, 389, 391, 393, 399, 401, 407, 408, 409, 420, 424, 429, 434, 438, 441, 448, 464, 469, 472, 482, 489, 498, 500, 505, 506, 520, 520, 523, 524, 538, 543, 544, 567, 568, 569, 572, 594, 600, 608, 610, 612, 622, 661, 672, 676, 680]}, "(ζ, ζ, 0)": {"ζ = 0": [0, 0, 0, 57, 92, 92, 94, 126, 140, 144, 147, 158, 158, 166, 169, 176, 188, 188, 204, 204, 239, 239, 251, 262, 278, 278, 282, 292, 322, 323, 330, 335, 335, 349, 356, 356, 366, 366, 368, 385, 389, 390, 410, 410, 410, 410, 416, 420, 422, 422, 428, 431, 432, 432, 459, 459, 461, 465, 483, 483, 485, 485, 494, 494, 511, 511, 518, 537, 553, 553, 554, 557, 567, 576, 578, 594, 594, 620, 620, 624, 666, 666, 678, 694], "ζ = 1/4*": [53, 61, 79, 80, 95, 109, 141, 144, 146, 150, 157, 163, 167, 173, 178, 184, 189, 195, 202, 210, 222, 226, 256, 257, 277, 285, 296, 306, 320, 332, 336, 345, 351, 352, 366, 374, 375, 376, 381, 382, 392, 394, 398, 403, 413, 417, 421, 421, 426, 433, 435, 446, 449, 451, 463, 471, 474, 483, 486, 490, 493, 502, 502, 518, 519, 520, 522, 530, 535, 548, 558, 561, 562, 576, 586, 599, 608, 609, 615, 619, 666, 670, 675, 688], "ζ = 1/2": [53, 60, 60, 62, 135, 135, 139, 140, 150, 155, 155, 161, 179, 179, 179, 184, 196, 232, 232, 233, 249, 249, 253, 270, 286, 301, 305, 305, 310, 310, 314, 323, 356, 356, 358, 358, 367, 377, 379, 379, 397, 398, 403, 403, 416, 416, 423, 429, 430, 454, 454, 461, 463, 474, 478, 478, 482, 498, 498, 513, 515, 519, 519, 520, 528, 528, 537, 542, 550, 550, 556, 556, 559, 581, 581, 587, 596, 605, 606, 606, 668, 668, 668, 677]}, "(0, 0, ζ)": {"ζ = 0": [0, 0, 0, 57, 92, 92, 94, 126, 140, 144, 147, 158, 158, 166, 169, 176, 188, 188, 204, 204, 239, 239, 251, 262, 278, 278, 282, 292, 322, 323, 330, 335, 335, 349, 356, 356, 366, 366, 368, 385, 389, 390, 410, 410, 410, 410, 416, 420, 422, 422, 428, 431, 432, 432, 459, 459, 461, 465, 483, 483, 485, 485, 494, 494, 511, 511, 518, 537, 553, 553, 554, 557, 567, 576, 578, 594, 594, 620, 620, 624, 666, 666, 678, 694], "ζ = 1/4*": [44, 44, 58, 78, 84, 102, 104, 115, 116, 145, 156, 161, 164, 170, 174, 183, 184, 185, 203, 206, 224, 226, 237, 243, 271, 295, 296, 298, 328, 330, 335, 340, 342, 354, 357, 359, 365, 368, 369, 388, 388, 393, 398, 402, 405, 409, 418, 419, 420, 427, 431, 436, 443, 444, 457, 463, 465, 466, 476, 479, 481, 483, 485, 496, 516, 519, 526, 537, 545, 549, 552, 554, 570, 575, 585, 585, 600, 606, 630, 636, 660, 675, 676, 691], "ζ = 1/2": [74, 74, 82, 82, 87, 87, 98, 98, 153, 153, 156, 156, 166, 166, 176, 176, 190, 190, 195, 195, 219, 219, 225, 225, 285, 285, 303, 303, 340, 340, 343, 343, 353, 353, 361, 361, 368, 368, 379, 379, 386, 386, 397, 397, 406, 406, 411, 411, 427, 427, 444, 444, 450, 450, 459, 459, 462, 462, 469, 469, 483, 483, 493, 493, 526, 526, 533, 533, 540, 540, 548, 548, 580, 580, 584, 584, 598, 598, 638, 638, 666, 666, 685, 685]}}, "density_of_states": {"bin_width_cm-1": 40, "percent_of_modes": [0, 4, 3, 6, 9, 5, 3, 5, 7, 11, 9, 9, 8, 7, 7, 4, 4, 1]}, "mean_frequency_cm-1": 379, "mean_frequency_by_element_cm-1": {"Cu": 158, "Fe": 250, "Al": 406, "O": 460}, "debye_temperature_of_the_mean_frequency_K": 727, "widest_gap_cm-1": 21, "branch_groups": [{"branches": 80, "range_cm-1": [0, 639], "kinetic_energy_percent": {"O": 55, "Fe": 15, "Al": 15, "Cu": 15}}, {"branches": 4, "range_cm-1": [660, 694], "kinetic_energy_percent": {"O": 96}}], "zero_point_energy_meV_per_atom": 70.5, "vibrational_free_energy_meV_per_atom": {"50 K": 70, "100 K": 69, "200 K": 62, "298 K": 48, "600 K": -30, "1000 K": -189}, "vibrational_entropy_J_per_K_mol_atoms": {"50 K": 1.0, "100 K": 3.6, "200 K": 10.4, "298 K": 17.0, "600 K": 31.8, "1000 K": 43.9}, "isochoric_heat_capacity_J_per_K_mol_atoms": {"50 K": 2.1, "100 K": 6.1, "200 K": 14.1, "298 K": 18.6, "600 K": 23.0, "1000 K": 24.2}, "isochoric_specific_heat_at_298_K_J_per_g_K": 0.619, "mean_on_site_force_constant_N_per_m": {"Cu": 122, "Fe": 252, "Al": 292, "O": 215}, "rms_displacement_along_one_axis_at_298_K_Å": {"Cu": 0.101, "Fe": 0.069, "Al": 0.064, "O": 0.069}, "rms_displacement_along_one_axis_at_0_K_Å": {"Cu": 0.047, "Fe": 0.039, "Al": 0.043, "O": 0.051}, "rms_displacement_by_axis_at_298_K_Å": {"Cu": {"c": 0.144, "perpendicular to c": 0.071}, "Fe": {"c": 0.07, "perpendicular to c": 0.069}, "Al": {"c": 0.065, "perpendicular to c": 0.063}, "O": {"c": 0.072, "perpendicular to c": 0.068}}}, "structure": {"cell": {"a": 5.982, "c": 7.785}, "sites": [["Cu", "4c", 0.255, 0.255, 0.375], ["Fe", "4a", 0, 0.255, 0], ["Al", "4b", 0.5, 0.2557, 0], ["O", "8d", 0.0387, 0.263, 0.744], ["O", "8d", 0.2623, 0.4693, 0.9931]], "relaxed_in": "r²SCAN+U (U = 2.5 eV on Fe)", "starting_structure": "a calculated one from the Open Quantum Materials Database"}, "ground_state": {"method": "r²SCAN+U", "program": "dft", "energy_above_hull_meV_per_atom": 87, "magnetic_order": "ferrimagnetic", "kind_of_order_is_decided_in_this_method": false}, "notes_on_the_results": {"notes": ["The zone's boundary is listed only where a wave doubles the cell. The softest mode there has 74% of its kinetic energy on Cu and 20% on Fe. Cu moves furthest.", "It's calculated as a metal, without LO–TO splitting, so if the real crystal has a gap, the top of each band of modes may be too low.", "The remaining notes are on the crystal's structure and ground state.", "The magnetic order is undecided, since the lowest states are too close to rank with confidence.", "The gap depends on the order: in r²SCAN+U and on the same k-points, another state, with opposed spins and no net moment, has a gap of 0.35 eV.", "The crystal comes out as a metal with its U, which suits insulators: a U favours moments, and an order of charges or orbitals that would open a gap can be missed."]}, "run_times": {"this_property": ["r²SCAN+U single point, 101 runs (spin-polarised): from 87 s (28 atoms, 256 k-points) to 14 min (56 atoms, 128 k-points) on 16 vCPUs, summing to 11 h.", "phonopy, phonon spectrum and thermal properties from given force constants (28 atoms): 2 s on 4 vCPUs (AMD EPYC).", "phonopy, phonon density of states from given force constants (28 atoms): 2 s on 4 vCPUs (AMD EPYC).", "phonopy, phonon dispersion from given force constants (28 atoms): 1 s on 4 vCPUs (AMD EPYC).", "Together these used 184 vCPU-hours."]}}